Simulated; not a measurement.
{"formula": "Fe2P5O16", "space_group": "P2/c", "property": "orbital make-up of the electronic states", "method": {"name": "r²SCAN+U (U = 2.5 eV on Fe), with Löwdin's projections of the states", "program": "our DFT code", "known_error": "In our tests on eleven compounds of Cr to Ni, VASP's U, which acts on other orbitals than our DFT code's, gave the d states 1 to 9 points more of the valence edge, in one made the lowest empty state another band's, and moved the d states' centre up by up to 0.4 eV and the anion's p down by up to 0.6 in the five where those were compared, while another choice of orbitals often changes a share by 10 to 60% of itself."}, "notes": ["Our DFT code projects the states on free atoms' orbitals, made orthogonal by Löwdin's method, and our own script averages over energy, so counts and shares are approximate.", "A shell's centre is the mean energy of the middle 80% of its filled states, over all its element's atoms, and its marks are the means around their 10% and 90% points. Its count includes its share of the bonds, so a formally empty shell has one too.", "What a shell has below the lowest energy that is counted, as in the 2s bands of N, O and F, is left out, so its count can be short.", "Energies are from the Fermi level, and states are counted down to −12 eV. A shell may have gaps between its marks, so its centre is a mean and needn't be a level. Weight in a distant band can pull a mark far out, and the centre too.", "The U lowers the filled states of the shell that it acts on and raises the empty ones, so these figures depend on its size.", "Densities of states are of both spins, and are converged to about 5%, except beside narrow peaks and in dips. Those at the Fermi level are averaged over about 0.1 eV, so beside a steep edge they take in its tail.", "The rest of the states lies in shells that aren't named, such as most elements' outer s, or in no orbital, as between the atoms. Most metals' empty p shells aren't projected on, so their neighbours' counts and shares take in part of that weight.", "The remaining notes are on the crystal's structure and ground state.", "r²SCAN+U can choose the wrong magnetic order, or give one to a crystal that really has none."], "caution": "The crystal's structure or ground state is in some doubt; see the notes after the results.", "structure": {"cell": {"a": 5.028, "b": 6.733, "c": 18.758, "beta": 90.38}, "sites": [["Fe", "4g", 0.2495, 0.1827, 0.4068], ["P", "2e", 0, 0.261, 0.25], ["P", "4g", 0.2408, 0.1278, 0.578], ["P", "4g", 0.261, 0.4623, 0.1312], ["O", "4g", 0.0428, 0.0534, 0.9305], ["O", "4g", 0.0654, 0.3626, 0.0829], ["O", "4g", 0.1473, 0.1431, 0.3048], ["O", "4g", 0.2019, 0.4092, 0.2127], ["O", "4g", 0.2179, 0.3065, 0.6347], ["O", "4g", 0.3437, 0.2152, 0.509], ["O", "4g", 0.425, 0.0212, 0.1122], ["O", "4g", 0.4499, 0.4251, 0.3821]], "relaxed_in": "r²SCAN+U (U = 2.5 eV on Fe)", "starting_structure": "a calculated one from the Materials Project"}, "values": {"filled_shells": {"Fe 3d": {"electrons_per_atom": 5.6, "centre_eV": -5.78, "lower_mark_eV": -7.6, "upper_mark_eV": -2.0}, "P 3p": {"electrons_per_atom": 1.1, "centre_eV": -5.7, "lower_mark_eV": -9.9, "upper_mark_eV": -2.1}, "O 2p": {"electrons_per_atom": 5.0, "centre_eV": -3.09, "lower_mark_eV": -7.3, "upper_mark_eV": -0.7}}, "states_at_the_fermi_level_per_eV_per_atom": 0.21, "mean_states_per_eV_per_atom_in_ranges_from_the_fermi_level": {"−1.5 to 0 eV": 0.72, "−0.3 to 0 eV": 0.22, "0 to 0.3 eV": 0.15, "0 to 1.5 eV": 0.029}, "shares_at_the_fermi_level_percent": {"O 2p": 89, "Fe 3d": 9, "the rest": 2}, "states_at_the_fermi_level_per_eV_per_atom_of_its_element": {"Fe 3d": 0.21, "P 3p": 0.004, "O 2p": 0.27}}, "ground_state": {"method": "r²SCAN+U", "program": "our DFT code", "energy_above_hull_meV_per_atom": 43, "magnetic_order": "ferromagnetic", "kind_of_order_is_decided_in_this_method": false}, "notes_on_the_results": {"notes": ["Within 1.5 eV of the Fermi level the density of states, per eV and atom and averaged over about 0.1 eV, is highest (1.08) at −0.90 eV. It stays above half of that from −2.28 to −0.38 eV, which reaches beyond those 1.5 eV. Within 1.5 eV of the Fermi level it is lowest (0.000) at the upper end of that range.", "The remaining notes are on the crystal's structure and ground state.", "The magnetic order is undecided, since the lowest states are too close to rank with confidence.", "The electrons with a U may settle in several states, and this is the lowest that a search found in this cell.", "The ground state's Fermi level lies about 0.2 eV below a gap of about 2.6 eV, with 2 holes between them for every 46 atoms. A functional without exact exchange, or a high symmetry, can spread out a carrier that the real crystal traps.", "The crystal comes out as a metal with its U, which suits insulators: a U favours moments, and an order of charges or orbitals that would open a gap can be missed."]}, "run_times": {"this_property": ["Our DFT code, r²SCAN+U single point with density of states (46 atoms, 126 k-points, 520-point k-mesh for the density of states, spin-polarised): 5.2 min on 16 vCPUs (AMD EPYC)."]}}